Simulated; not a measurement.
{"formula": "CsAcSnS4", "space_group": "P2_1/m", "property": "electric field gradients and quadrupole couplings", "method": {"name": "r²SCAN+rVV10", "program": "dft", "known_error": "In our tests on 74 crystals, 83 quadrupole couplings of various elements lay typically 10% from the measured ones, and within 25% four times in five, though small ones can be far off."}, "notes": ["The gradients are for atoms at rest. Vzz is the tensor's principal value of largest size. A coupling is the size of eQVzz/h, for the isotope's tabulated quadrupole moment Q (Stone, IAEA, INDC(NDS)-0833, 2021). A site's number counts its element's sites in the structure's order.", "Spin–orbit coupling is left out, which can move the gradients at and beside Sn. In our tests it moved some heavy elements' by next to nothing, and Bi's in Bi₂Se₃ by over half.", "We haven't compared a gradient at Ac with measurement, so the known error doesn't cover it.", "The remaining notes are on the crystal's structure and ground state.", "The gap in r²SCAN+rVV10 is typically 20 to 30% too narrow, by our tests."], "caution": "Some of these results are doubtful; see the notes after them.", "values": {"sites": {"Cs": {"Vzz_1e21_V_per_m2": 4.39, "asymmetry": 0.22, "isotope": "133Cs", "quadrupole_coupling_size_MHz": 0.364, "highest_NQR_line_MHz": 0.078}, "Ac": {"Vzz_1e21_V_per_m2": 20.1, "asymmetry": 0.86}, "Sn": {"Vzz_1e21_V_per_m2": -5.77, "asymmetry": 0.09}, "S1": {"Vzz_1e21_V_per_m2": 15.1, "asymmetry": 0.1, "Vzz_axis": "towards a neighbouring Sn", "isotope": "33S", "quadrupole_coupling_size_MHz": 25.3, "highest_NQR_line_MHz": 12.7}, "S2": {"Vzz_1e21_V_per_m2": 11.6, "asymmetry": 0.2, "Vzz_axis": "towards a neighbouring Sn", "isotope": "33S", "quadrupole_coupling_size_MHz": 19.5, "highest_NQR_line_MHz": 9.8}, "S3": {"Vzz_1e21_V_per_m2": 12.2, "asymmetry": 0.05, "Vzz_axis": "towards a neighbouring Sn", "isotope": "33S", "quadrupole_coupling_size_MHz": 20.5, "highest_NQR_line_MHz": 10.2}}}, "structure": {"cell": {"a": 7.047, "b": 6.95, "c": 9.47, "beta": 108}, "sites": [["Cs", "2e", 0.2355, 0.25, 0.4381], ["Ac", "2e", 0.2654, 0.25, 0.9456], ["Sn", "2e", 0.7161, 0.25, 0.8199], ["S", "2e", 0.917, 0.25, 0.6614], ["S", "2e", 0.9218, 0.25, 0.0747], ["S", "4f", 0.488, 0.5129, 0.7888]], "relaxed_in": "r²SCAN+rVV10", "starting_structure": "a calculated one from the Alexandria database"}, "ground_state": {"method": "r²SCAN+rVV10", "program": "dft", "energy_above_hull_meV_per_atom": 5, "magnetic_order": "none"}, "notes_on_the_results": {"notes": ["By Löwdin's projections, S1's p orbital along the axis of Vzz holds 1.30 electrons, and the two across it 1.68 each on average; S2's p orbital along the axis of Vzz holds 1.35 electrons, and the two across it 1.67 each on average; S3's p orbital along the axis of Vzz holds 1.34 electrons, and the two across it 1.64 each on average. These counts move charge from anions to cations, so they compare only between sites with like neighbours, and to about 0.03 electron. In our tests such counts followed large changes of a gradient, but not always those of about 10%.", "Where the asymmetry is near 1, Vzz's sign and axis say little."]}, "run_times": {"this_property": ["r²SCAN+rVV10 single point with electric field gradients (14 atoms, 90 k-points): 14 s on 16 vCPUs (AMD EPYC).", "r²SCAN+rVV10 single point (14 atoms, 90 k-points): 22 s on 16 vCPUs (AMD EPYC).", "Together these used 9.6 vCPU-minutes."]}}